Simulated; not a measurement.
{"formula": "GaSe", "space_group": "P6_3/mmc", "property": "pair of antisites", "of": {"defect": "Ga and Se on each other's sites", "charge": 0}, "method": {"name": "r²SCAN+rVV10 supercell, relaxed in a fixed cell", "program": "dft", "known_error": "It wasn't checked against measurement; in seven tests a larger cell changed it by up to 0.34 eV, and may change it by more where the two atoms aren't neighbours or leave their sites."}, "notes": ["Two nearby atoms of unlike elements, from among Ga and Se, were exchanged in a supercell of 72 atoms that repeats every 11.3 Å, and all atoms were relaxed in the fixed cell.", "Only the neutral defect was calculated, though in a crystal with a gap a charged one may cost less.", "The remaining notes are on the crystal's structure and ground state.", "The gap in r²SCAN+rVV10 is typically 20 to 30% too narrow, by our tests."], "caution": "Some of these results are doubtful; see the notes after them.", "values": {"energy_to_exchange_two_nearby_atoms_eV": 3.99}, "structure": {"cell": {"a": 3.754, "c": 16.115}, "sites": [["Ga", "4f", "1/3", "2/3", 0.1745], ["Se", "4f", "1/3", "2/3", 0.6027]], "relaxed_in": "r²SCAN+rVV10", "starting_structure": "a measured one from the Crystallography Open Database"}, "ground_state": {"method": "r²SCAN+rVV10", "program": "dft", "energy_above_hull_meV_per_atom": 0, "magnetic_order": "none"}, "notes_on_the_results": {"notes": ["The pair is Ga–Se (2.46 Å), whose exchange takes 3.99 eV.", "The mean distance to the atoms that were nearest to each site goes from 2.45 to 2.75 Å with Se on Ga's site (2 Ga and 2 Se, which end at 2.28 to 3.17 Å) and from 2.46 to 2.41 Å with Ga on Se's site (1 Se and 2 Ga, which end at 2.28 to 2.48 Å). The distances that shorten by 0.4 Å or more, to under 3.6 Å, are 3 Ga–Ga from 4.19 to 3.55 Å. Besides, 1 Se and 1 Ga move by 0.7 to 1.1 Å.", "The crystal's gap in r²SCAN+rVV10 is 1.46 eV, and the swap leaves 2.0 empty states about 0.3 eV above the valence band.", "A learned potential (PET-OMat) gave DFT its first guess, and found no other low minimum by pushing the atoms around this pair, leaving aside any in which it goes back. The relaxation kept any symmetry that the pair has, which may be all that stops its atoms from going back."]}, "run_times": {"this_property": ["The learned potential PET-OMat, relaxations of a supercell with an antisite pair (72 atoms, 1 defect position): 74 s on 16 vCPUs (AMD EPYC).", "r²SCAN+rVV10 relaxation in a fixed cell, 2 runs (72 atoms, 2×2×2 k-mesh): 99 s (5 steps) and 1.8 min (8 steps) on 16 vCPUs (AMD EPYC).", "r²SCAN+rVV10 single point, 3 runs (72 atoms): from 86 s (2×2×2 k-mesh, spin-polarised) to 1.8 min (18 k-points) on 16 vCPUs (AMD EPYC), summing to 4.9 min.", "r²SCAN+rVV10 single point, 2 runs (8 atoms): 7 s (72 k-points) and 10 s (162 k-points) on 4 vCPUs (AMD EPYC).", "Together these used 2.6 vCPU-hours.", "Its runs, timed or not, include those on the perfect crystal."]}}